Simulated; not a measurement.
{"formula": "Mg2VO4", "space_group": "I4_1/amd", "property": "surface energy and band edges", "of": {"face": "(1 0 3)", "terminations": ["4 O, with V at 0.34 Å beneath it as cut", "Mg, with 4 O at 0.61 Å beneath it as cut"]}, "method": {"name": "r²SCAN+U (U = 1 eV on V) on a slab", "program": "dft"}, "notes": ["The cut breaks 15.8 Mg–O (2.07 to 2.08 Å) and 3.5 V–O (1.82 Å) bonds per nm², for the two new faces together.", "The slab's two sides differ, so its energy and stress are their means, and any pair of numbers is in the order of the terminations.", "The slab is bare and stoichiometric. A learned potential (PET-OMat) chose its cut and starting positions, from which r²SCAN+U relaxed it, with its middle held.", "The remaining notes are on the crystal's structure and ground state.", "A real form can lie above another if it is made at high pressure or temperature. DFT can also misrank two forms, as r²SCAN puts rutile above anatase, and hcp Co above bcc.", "r²SCAN+U can choose the wrong magnetic order, or give one to a crystal that really has none.", "A U can give moments to a compound with one d electron that really has none, as it does the metal SrVO₃, and VO₂, whose ions really pair."], "caution": "Some of these results are doubtful; see the notes after them.", "values": {"mean_surface_energy_J_per_m2": null, "ionisation_energy_eV": null, "electron_affinity_eV": null}, "structure": {"origin_choice": 2, "cell": {"a": 5.84, "c": 8.467}, "sites": [["Mg", "8c", 0, 0, 0], ["V", "4b", 0, 0.25, 0.375], ["O", "16h", 0, 0.0018, 0.2454]], "relaxed_in": "r²SCAN+U (U = 1 eV on V)", "starting_structure": "a calculated one from the Materials Project", "slab": {"atoms": 98, "thickness_A": 17.8, "surface_cell": {"a": 5.84, "b": 10.16, "gamma": 106.7}}}, "ground_state": {"method": "r²SCAN+U", "program": "dft", "energy_above_hull_meV_per_atom": 43, "magnetic_order": "ferromagnetic", "kind_of_order_is_decided_in_this_method": false}, "notes_on_the_results": {"notes": ["The slab, or the cell that it's set against, may not have kept the crystal's state of spins and orbitals. So its figures are unreliable, and none is given as a value.", "In the slab's middle, the orbitals that have a U started from the crystal's own filling. Near its faces they went on from a thinner slab's, which had started from that too. The free atoms were slightly shaken. Some or all of the outer V ions ended in another filling than the crystal's. The outer ions' other fillings weren't searched, and one may lie lower.", "The remaining notes are on the crystal's structure and ground state.", "Another structure of this formula, one built by analogy in space group Imma, lies 29 meV per atom below the crystal.", "The magnetic order is undecided, since the lowest states are too close to rank with confidence.", "The gap depends on the order: in r²SCAN+U and on the same k-points, another state, with opposed spins and no net moment, has a gap that is 0.11 eV wider."], "on_the_method": {"known_error": "None applies, since it gives no value."}}, "run_times": {"this_property": ["The learned potential PET-OMat, first guess at the structure, which DFT may not use (14 atoms): 12 s on 4 vCPUs (AMD EPYC).", "The learned potential PET-OMat, screening and relaxations of candidate slabs, 4 runs: from 1.7 min (at most 96 atoms, 1 face) to 4.6 min (at most 96 atoms, 12 faces) on 16 vCPUs (Intel Xeon), summing to 12 min.", "r²SCAN+U relaxation in a fixed cell, 8 runs (spin-polarised): from 1.9 min (14 atoms, 200 k-points, 5 steps) to 58 min (70 atoms, 12 k-points, cell with vacuum, 17 steps) on 16 vCPUs (AMD EPYC), summing to 2.2 h.", "r²SCAN+U relaxation in a fixed cell, 3 runs (spin-polarised, cell with vacuum): from 31 min (70 atoms, 28 k-points, 6 steps) to 4.2 h (98 atoms, 12 k-points, 9 steps) on 32 vCPUs (AMD EPYC), summing to 5.5 h.", "r²SCAN+U single point, 3 runs (14 atoms, spin-polarised): from 44 s (200 k-points) to 64 s (210 k-points) on 4 vCPUs (AMD EPYC), summing to 2.5 min.", "r²SCAN+U single point, 12 runs (spin-polarised): from 37 s (42 atoms, 9 k-points, cell with vacuum) to 38 min (98 atoms, 15 k-points, cell with vacuum) on 16 vCPUs (AMD EPYC), summing to 1.8 h.", "r²SCAN+U single point, 2 runs (60 k-points, spin-polarised, cell with vacuum): 27 min (70 atoms) and 97 min (98 atoms) on 32 vCPUs.", "r²SCAN+U relaxation in a fixed cell, with its SCF unconverged, 2 runs (spin-polarised, cell with vacuum): 42 min (70 atoms, 16 k-points, 2 steps) and 2.5 h (98 atoms, 12 k-points, 5 steps) on 16 vCPUs (AMD EPYC).", "r²SCAN+U single point with band energies, 2 runs (70 atoms, 25 k-points, bands at 38 k-points, spin-polarised, cell with vacuum): 11 to 12 min each on 16 vCPUs (AMD EPYC).", "r²SCAN+U single point with band energies, 2 runs (14 atoms, bands at 1 k-point, spin-polarised): 12 s (75 k-points) and 16 s (5×5×5 k-mesh) on 4 vCPUs (AMD EPYC).", "r²SCAN+U single point with band energies (98 atoms, 15 k-points, bands at 22 k-points, spin-polarised, cell with vacuum): 14 min on 32 vCPUs (AMD EPYC).", "HSE06 single point with band energies (14 atoms, 75 k-points, bands at 3 k-points, spin-polarised): 71 s on 16 vCPUs (Intel Xeon).", "HSE06 single point, 2 runs (42 atoms, 9 k-points, spin-polarised, cell with vacuum): 30 to 36 min each on 16 vCPUs (AMD EPYC).", "HSE06 single point, unfinished (70 atoms, 6 k-points, spin-polarised, cell with vacuum): 13 h on 16 vCPUs (AMD EPYC).", "Together these used 592 vCPU-hours.", "These runs were for 4 cuts of its faces together."]}}